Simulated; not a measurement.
{"formula": "Cs7TaAs4", "space_group": "Pmn2_1", "property": "orbital make-up of the electronic states", "method": {"name": "r²SCAN+rVV10, with Löwdin's projections of the states", "program": "our DFT code", "known_error": "In our tests on 61 crystals, our DFT code and VASP agreed within 0.05 eV on a centre and 1 point on a share nine times in ten, but another choice of orbitals often changes a share by 10 to 60% of itself, and typically moves a centre by 0.1 eV, or by 0.3 for an early metal's d and 0.7 for a metal's p."}, "notes": ["Our DFT code projects the states on free atoms' orbitals, made orthogonal by Löwdin's method, and our own script averages over energy, so counts and shares are approximate.", "A shell's centre is the mean energy of the middle 80% of its filled states, over all its element's atoms, and its marks are the means around their 10% and 90% points. Its count includes its share of the bonds, so a formally empty shell has one too.", "Energies are from the valence-band top, and states are counted down to −17 eV. A shell may have gaps between its marks, so its centre is a mean and needn't be a level. Weight in a distant band can pull a mark far out, and the centre too.", "The shares of the highest filled and the lowest empty state are means over any states that are degenerate with them. Those within 0.3 eV can differ, since a flatter band nearby can outweigh that state.", "The empty d shell of Cs isn't projected on, so the other atoms' shares take in part of that weight.", "These states are calculated without spin–orbit coupling, which would split Cs 5p and Ta 5d.", "The remaining notes are on the crystal's structure and ground state.", "The gap in r²SCAN+rVV10 is typically 20 to 30% too narrow, by our tests."], "caution": "Some of these results are doubtful; see the notes after them.", "structure": {"cell": {"a": 10.895, "b": 9.943, "c": 8.795}, "sites": [["Cs", "2a", 0, 0.0334, 0], ["Cs", "2a", 0, 0.3471, 0.2064], ["Cs", "2a", 0, 0.9114, 0.4662], ["Cs", "4b", 0.204, 0.5368, 0.4841], ["Cs", "4b", 0.2098, 0.1717, 0.6683], ["Ta", "2a", 0, 0.6783, 0.8675], ["As", "2a", 0, 0.4354, 0.7958], ["As", "2a", 0, 0.6869, 0.1495], ["As", "4b", 0.19, 0.8007, 0.778]], "relaxed_in": "r²SCAN+rVV10", "starting_structure": "a calculated one from the Open Quantum Materials Database"}, "values": {"filled_shells": {"Cs 5p": {"electrons_per_atom": 5.9, "centre_eV": -9.9, "lower_mark_eV": -10.7, "upper_mark_eV": -9.1}, "Ta 5d": {"electrons_per_atom": 3.8, "centre_eV": null, "lower_mark_eV": null, "upper_mark_eV": -1.4}, "As 4s": {"electrons_per_atom": 1.7, "centre_eV": -9.31, "lower_mark_eV": -10.7, "upper_mark_eV": -8.5}, "As 4p": {"electrons_per_atom": 4.5, "centre_eV": -1.19, "lower_mark_eV": -2.3, "upper_mark_eV": -0.3}}, "shares_within_0.3_eV_of_the_valence_band_top_percent": {"As 4p": 88, "Ta 5d": 1, "the rest": 11}, "shares_within_0.3_eV_of_the_conduction_band_bottom_percent": {"Ta 5d": 18, "As 4p": 5, "As 4s": 4, "the rest": 73}, "shares_of_the_highest_filled_state_percent": {"As 4p": 91, "Ta 5d": 1, "the rest": 9}, "shares_of_the_lowest_empty_state_percent": {"As 4s": 13, "As 4p": 4, "Ta 5d": 3, "the rest": 81}}, "ground_state": {"method": "r²SCAN+rVV10", "program": "our DFT code", "energy_above_hull_meV_per_atom": 0, "magnetic_order": "none"}, "notes_on_the_results": {"notes": ["Part of Ta 5d lies far down, among the s bands, which pull its lower mark down to −5.8 eV, and can pull its centre too, which comes out at −1.73 eV, so neither is given as a value.", "The highest energy at which Cs 5p holds most of the states is −9.05 eV, with no empty range between that and the next filled states.", "The rest of the states lies in shells that aren't named, such as most elements' outer s, or in no orbital, as between the atoms. At the conduction-band bottom it is so large that the named shells are a poor description. Most metals' empty p shells aren't projected on, so their neighbours' counts and shares take in part of that weight."]}, "run_times": {"this_property": ["Our DFT code, r²SCAN+rVV10 single point with density of states (24 atoms, 3×3×3 k-mesh, 210-point k-mesh for the density of states): 5.5 min on 16 vCPUs (Intel Xeon)."]}}